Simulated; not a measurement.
{"formula": "Fe7Sb10O18Cl8", "space_group": "P-1", "property": "magnetic ordering temperature, exchange couplings and magnons", "method": {"name": "r²SCAN+U+rVV10 (U = 2.5 eV on Fe) fit to collinear orders' energies, with a classical Monte Carlo", "program": "The DFT code and UppASD 6.0.2", "known_error": "On oxides and fluorides with a U it was mostly too low, and came within a quarter of the measured ordering temperature for 7 of 9 in our first test but only 1 of 11 in a second, where it gave 0.1 to 2 times the measured one, and it was far too high for a ferromagnetic iodide."}, "notes": ["These values belong to the calculated collinear order, which may well not be the real one, and another order would have others.", "The couplings are from the energies of collinear orders, with the relaxed crystal held. 22 runs were made, in cells of up to 86 atoms. The k-meshes have 8 to 27 points.", "The model leaves out anisotropy, which can hold a collinear order against a small gain.", "The Curie–Weiss temperature is much rougher than an ordering temperature, and can have the wrong sign where couplings compete.", "A coupling's neighbours are the number of such pairs that an atom of its first site has, on average.", "With the same couplings, quantum spins S would have mean-field and Curie–Weiss temperatures (S + 1)/S times as large as these classical ones.", "With a U the couplings and magnons may still be too strong. Classical spins order too low, which can hide that in the temperature.", "An element's sites are numbered as they come in the structure.", "The values leave out spin–orbit coupling.", "The remaining notes are on the crystal's structure and ground state.", "In our tests on oxides, the gap in r²SCAN with a U missed measured ones by 0.5 eV on average, and was about as often too wide as too narrow.", "r²SCAN+U+rVV10 can choose the wrong magnetic order, or give one to a crystal that really has none."], "caution": "Some of these results are doubtful; see the notes after them.", "values": {"curie_temperature_K": null, "mean_field_temperature_K": null, "curie_weiss_temperature_K": -2.0, "model_keeps_the_order": false, "magnon_bandwidth_meV": null, "mean_spins_with_what_they_induce_μB": {"Fe1": 4.0, "Fe2": 4.0, "Fe3": 4.0, "Fe4": 4.0}, "chief_couplings": [{"pair": "Fe3–Fe3", "distance_Å": 3.11, "neighbours": 1, "spins": "parallel", "J_meV": 0.91}, {"pair": "Fe3–Fe4", "distance_Å": 3.24, "neighbours": 1, "spins": "opposed", "J_meV": 0.93}, {"pair": "Fe3–Fe4", "distance_Å": 3.5, "neighbours": 1, "spins": "opposed", "J_meV": 0.35}, {"pair": "Fe2–Fe2", "distance_Å": 3.29, "neighbours": 1, "spins": "parallel", "J_meV": 1.52}, {"pair": "Fe2–Fe3", "distance_Å": 3.32, "neighbours": 1, "spins": "parallel", "J_meV": 1.35}, {"pair": "Fe2–Fe3", "distance_Å": 5.17, "neighbours": 1, "spins": "parallel", "J_meV": -0.22}, {"pair": "Fe2–Fe4", "distance_Å": 3.36, "neighbours": 1, "spins": "opposed", "J_meV": -4.98}, {"pair": "Fe2–Fe4", "distance_Å": 6.83, "neighbours": 1, "spins": "opposed", "J_meV": -0.21}, {"pair": "Fe1–Fe4", "distance_Å": 3.93, "neighbours": 2, "spins": "parallel", "J_meV": 2.45}, {"pair": "Fe4–Fe4", "distance_Å": 6.0, "neighbours": 1, "spins": "parallel", "J_meV": -0.78}, {"pair": "Fe1–Fe2", "distance_Å": 6.15, "neighbours": 2, "spins": "opposed", "J_meV": -0.33}, {"pair": "Fe1–Fe3", "distance_Å": 6.3, "neighbours": 2, "spins": "opposed", "J_meV": -1.05}]}, "structure": {"cell": {"a": 9.662, "b": 9.853, "c": 9.884, "alpha": 72.37, "beta": 63.73, "gamma": 65.47}, "sites": [["Fe", "1a", 0, 0, 0], ["Fe", "2i", 0.0179, 0.863, 0.6426], ["Fe", "2i", 0.3384, 0.5871, 0.4691], ["Fe", "2i", 0.3538, 0.7064, 0.7326], ["Sb", "2i", 0.0194, 0.7627, 0.3276], ["Sb", "2i", 0.2974, 0.3442, 0.7962], ["Sb", "2i", 0.3254, 0.481, 0.0921], ["Sb", "2i", 0.3317, 0.9756, 0.4237], ["Sb", "2i", 0.3415, 0.8722, 0.1268], ["O", "2i", 0.0659, 0.0787, 0.5465], ["O", "2i", 0.104, 0.9039, 0.1449], ["O", "2i", 0.2242, 0.0274, 0.2694], ["O", "2i", 0.262, 0.705, 0.2945], ["O", "2i", 0.2658, 0.7972, 0.5564], ["O", "2i", 0.3585, 0.3473, 0.9634], ["O", "2i", 0.4003, 0.4957, 0.6584], ["O", "2i", 0.4398, 0.6146, 0.9128], ["O", "2i", 0.4911, 0.8226, 0.2574], ["Cl", "2i", 0.0294, 0.6093, 0.6354], ["Cl", "2i", 0.0702, 0.7244, 0.9244], ["Cl", "2i", 0.2747, 0.9841, 0.777], ["Cl", "2i", 0.359, 0.3237, 0.4417]], "relaxed_in": "r²SCAN+U+rVV10 (U = 2.5 eV on Fe)", "starting_structure": "a measured one from the Crystallography Open Database"}, "ground_state": {"method": "r²SCAN+U+rVV10", "program": "dft", "energy_above_hull_meV_per_atom": 0, "magnetic_order": "ferrimagnetic", "kind_of_order_is_decided_in_this_method": false}, "notes_on_the_results": {"notes": ["They are fitted to E = −Σ J e·e over pairs of unit vectors, so a positive J favours parallel spins. There are 16 couplings, out to 6.8 Å, which take in those of longer bonds. Of the couplings, 4 are too small to tell from none, and taken as none. The fit has no separate term for 2 bonds within that reach, the shortest at 6.57 Å, so their couplings are either missing or taken in by others. The fit misses the energies by 0.05 meV per spin, where those energies span 5.6 meV per spin.", "All of one atom's couplings add up to: Fe1 +7.67, Fe2 +8.17, Fe3 +1.80, Fe4 +5.57 meV. In such a sum each counts as positive where it favours this order. In the model, parallel spins lie 3.0 meV per spin above this order, with the structure held.", "Cooled in UppASD, the model ends in a spiral or canted state, 0.26 meV per spin below this order. That gain is 8.6% of the cooled state's energy. In that state the Fe3–Fe4 pairs at 3.24 Å that are opposed in this order have a mean cosine of −0.46, and the Fe4–Fe4 pairs at 6.00 Å that are parallel in this order have a mean cosine of −0.99.", "In a classical Monte Carlo (UppASD) the cooled state orders at 8.6 K, against 29 K in mean field. Since that state isn't the collinear order that was calculated, neither of its temperatures is given as a value. In a ferrimagnet the Curie–Weiss temperature describes only the susceptibility far above the transition, and says little about the transition itself.", "The remaining notes are on the crystal's structure and ground state.", "The magnetic order is undecided, since the lowest states are too close to rank with confidence.", "The gap depends on the order: in r²SCAN+U+rVV10 and on the same k-points, another state, with opposed spins and no net moment, has a gap that is 0.09 eV wider."]}, "run_times": {"this_property": ["r²SCAN+U+rVV10 single point, 22 runs (spin-polarised): from 33 s (43 atoms, 3×3×3 k-mesh) to 2.1 min (86 atoms, 8 k-points) on 16 vCPUs, summing to 22 min.", "UppASD, classical Heisenberg Monte Carlo temperature scan with the model's ground state (7 spins and 21 couplings per cell, supercells of some thousands of spins): 26 s on 16 vCPUs (Intel Xeon).", "Together these used 6.1 vCPU-hours."]}}